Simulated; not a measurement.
{"formula": "TiTaFe2", "space_group": "Fm-3m", "property": "magnetic ground state among collinear orders", "method": {"name": "r²SCAN", "program": "dft", "known_error": "On metals of V to Ni other than oxides and halides in our tests, it told rightly whether a magnet has a net moment or is an antiferromagnet in 82 of 96, made strong magnets' net moments 14% too large on average, and gave moments to 13 of 22 that have no magnetic order. Its competing phases and elements may have used any of our builds. Put on one zero, their energies agreed within 0.13 meV per atom in nine of ten, but about one magnetic run in fifty ended in another state."}, "notes": ["The moments are spins alone, and a site's is that within a sphere whose radius is about 0.4 of its atom's shortest bond.", "The values with spin–orbit coupling rest on a further run, with no atom moved and the spins started along c. All the others leave it out.", "The polarisation is averaged over about 0.1 eV.", "Moments that are too large can reverse the polarisation's sign, as they do in iron.", "r²SCAN puts the magnetic metals Cr, Fe and Co too low in energy beside many of their compounds, so one that has been made can seem unstable, most of all where that element is among its competing phases.", "In our tests r²SCAN made most magnetic metals' net moments too large, a few by over half. A weak moment can be several times too large, and even a large one may not be real."], "caution": "Some of these results are doubtful; see the notes after them.", "structure": {"cell": {"a": 6.036}, "sites": [["Ti", "4a", 0, 0, 0], ["Ta", "4b", 0.5, 0.5, 0.5], ["Fe", "8c", 0.25, 0.25, 0.25]], "relaxed_in": "r²SCAN", "starting_structure": "a calculated one from the Materials Project"}, "values": {"magnetic_order": "ferrimagnetic", "kind_of_order_is_decided_in_this_method": true, "net_moment_μB_per_formula_unit": 1.05, "magnetisation_T": 0.22, "site_moments_μB": {"Ti": -0.64, "Ta": -0.39, "Fe": 1.4}, "spin_polarisation_at_fermi_level_percent": 59, "with_spin_orbit": {"sizes_of_spin_moments_μB": {"Ti": 0.64, "Ta": 0.38, "Fe": 1.4}, "net_spin_moment_μB_per_formula_unit": 1.07}, "without_it_on_the_same_k_points": {"sizes_of_spin_moments_μB": {"Ti": 0.64, "Ta": 0.39, "Fe": 1.4}, "net_spin_moment_μB_per_formula_unit": 1.05}, "list_of_orders": [{"order": "the ground state's order (spins opposed in all of the Fe–Ti pairs at 2.61 Å and none of the Fe–Fe pairs at 3.02 Å)", "energy_meV_per_magnetic_atom": 0}, {"order": "spins opposed in 1/3 of the Fe–Fe pairs at 3.02 Å (no moment on Ti)", "energy_meV_per_magnetic_atom": 21}, {"order": "spins opposed in 2/3 of the Fe–Fe pairs at 3.02 Å (no moment on Ti and 1.1 μB on Fe)", "energy_meV_per_magnetic_atom": 81}]}, "ground_state": {"method": "r²SCAN", "program": "dft", "energy_above_hull_meV_per_atom": 29}, "notes_on_the_results": {"notes": ["By their coarse meshes of k-points, the list's energies can be several meV off.", "This is the lowest state found from 15 collinear starts. The list's distances and energies, per Fe, are from rougher runs with fewer k-points, on the structure relaxed from parallel spins. Some spins of a parallel start turned over by themselves, so there is no relaxed parallel state to compare with. The list leaves out further states, from +116 up."]}}